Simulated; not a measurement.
{"formula": "Li5Co3O8", "space_group": "P1", "property": "effective masses", "method": {"name": "r²SCAN+U without spin–orbit coupling or phonons, as the bare bands' conductivity masses, averaged over each edge's carriers at 300 K", "program": "The DFT code and BoltzTraP2 26.3.1"}, "notes": ["A carrier's mass is the harmonic mean over directions.", "The distance to the next band is the least at one k-point, among the states within 0.1 eV of the edge.", "The moments are held in their order, which a real crystal may have lost at 300 K. Another order, even of nearly the same energy, can halve or double a heavy mass.", "Values are capped at 50 mₑ. A heavier mass is only rough, and the interpolation's noise can make it far too light.", "These masses can depend strongly on the U, and with the same U two codes differed by a quarter in one of our tests. Real carriers in such a crystal may hop as small polarons, which are left out.", "The remaining notes are on the crystal's structure and ground state.", "The crystal's structure is within 0.1 Å of space group P-1.", "In our tests on oxides, the gap in r²SCAN with a U missed measured ones by 0.5 eV on average, and was about as often too wide as too narrow.", "r²SCAN+U can choose the wrong magnetic order, or give one to a crystal that really has none.", "With a U, an order of the d orbitals can distort a crystal far more than it really does."], "caution": "Some of these results are doubtful; see the notes after them.", "values": {"electron_mass_mₑ": "over 50", "electron_masses_by_direction_mₑ": {"at 5° from a": 39, "at 14° from b": "over 50", "at 2° from the normal to the ab plane": "over 50"}, "electron_density_of_states_mass_mₑ": 21, "effective_density_of_conduction_states_at_300_K_per_cm3": 2.3e+21, "distance_to_the_next_conduction_band_of_its_spin_eV": 0.16, "hole_mass_mₑ": 15, "hole_masses_by_direction_mₑ": {"at 16° from a": 9.7, "at 20° from the normal to the ab plane": 14, "at 13° from b": 35}, "hole_density_of_states_mass_mₑ": 16, "effective_density_of_valence_states_at_300_K_per_cm3": 1.7e+21, "distance_to_the_next_valence_band_of_its_spin_eV": 0.03}, "structure": {"cell": {"a": 4.852, "b": 4.936, "c": 5.618, "alpha": 73.03, "beta": 89.75, "gamma": 80.9}, "sites": [["Li", "1a", 0, 0, 0], ["Li", "1a", 0.009, 0.9885, 0.5148], ["Li", "1a", 0.2544, 0.4914, 0.8805], ["Li", "1a", 0.4884, 0.9967, 0.765], ["Li", "1a", 0.5001, 0.9996, 0.2501], ["Co", "1a", 0.2495, 0.4974, 0.3845], ["Co", "1a", 0.7488, 0.4953, 0.6343], ["Co", "1a", 0.7536, 0.4972, 0.1272], ["O", "1a", 0.1039, 0.2785, 0.204], ["O", "1a", 0.116, 0.2716, 0.672], ["O", "1a", 0.3839, 0.7176, 0.5582], ["O", "1a", 0.3888, 0.7152, 0.0911], ["O", "1a", 0.6188, 0.2792, 0.4336], ["O", "1a", 0.6428, 0.2661, 0.9433], ["O", "1a", 0.8511, 0.7202, 0.8315], ["O", "1a", 0.8853, 0.7175, 0.3268]], "relaxed_in": "r²SCAN+U (U = 2.3 eV on Co)", "starting_structure": "a calculated one from the Alexandria database"}, "ground_state": {"method": "r²SCAN+U", "program": "dft", "energy_above_hull_meV_per_atom": 7, "magnetic_order": "antiferromagnetic"}, "notes_on_the_results": {"notes": ["Electrons: 38.7 mₑ at 5° from a, 83 at 14° from b and 530 at 2° from the normal to the ab plane, with a harmonic mean of 75. Their density-of-states mass, with all bands and valleys, is 20.6 mₑ. At the edge's own wavevector, the next band of its spin lies 0.25 eV higher. Among the states within 0.1 eV of the edge, that vertical distance falls to about 0.16 eV.", "The gap of these bands, 1.35 eV, is well under HSE06's, 2.49, but HSE06 can overstate the gaps of such compounds, so either may be the nearer.", "The magnetic cell is twice as large as the crystal's primitive cell. That folds the bands, so the next band can be the same one, brought from another wavevector.", "The remaining notes are on the crystal's structure and ground state.", "The crystal's relaxation began in space group P-1 with 16 atoms in the primitive cell, and didn't keep that symmetry."], "on_the_method": {"known_error": "We have no test on magnets or on bands as narrow as its electrons' and holes', whose masses depend strongly on the functional and the U, and whose real carriers often hop as small polarons."}}, "run_times": {"this_property": ["r²SCAN+U single point with band energies, 4 runs (32 atoms, 168 k-points, spin-polarised): from 91 s (bands at 309 k-points) to 2.8 min (bands at 320 k-points) on 16 vCPUs, summing to 7.6 min.", "BoltzTraP2, band interpolation and Boltzmann transport (32 atoms, 16 bands, 390 irreducible k-points): 6 s on 4 vCPUs (AMD EPYC).", "Together these used 2.0 vCPU-hours."]}}